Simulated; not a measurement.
{"formula": "PbCrNbO6", "space_group": "P-31c", "property": "refractive index and optical absorption", "method": {"name": "r²SCAN+U by independent particles, moved to HSE06's gap, without excitons, local fields, phonons or spin–orbit coupling", "program": "dft", "known_error": "We have no test on magnets, and in our tests on 54 other crystals with direct gaps over 1.2 eV, it missed the refractive index measured below the gap by 3% on average."}, "notes": ["In a magnet one shift for all transitions is crude, and those within an ion's own shell, which colour many such crystals, are missing. Its magnetic order, with its orbitals, has less symmetry than the given structure, and so adds to any difference between polarisations. Domains, or warmth, would average that part out. If p, d or f levels of Pb form a band edge, spin–orbit coupling mixes them, which can brighten a weak or forbidden transition, though not one that parity forbids.", "The onsets share the error of HSE06's gap. In our tests on 44 magnetic insulators of 3d metals, HSE06 missed the measured gap, mostly an edge of absorption, by 0.7 eV on average, and was usually too wide.", "The remaining notes are on the crystal's structure and ground state.", "In our tests on oxides, the gap in r²SCAN with a U missed measured ones by 0.5 eV on average, and was about as often too wide as too narrow.", "r²SCAN+U can choose the wrong magnetic order, or give one to a crystal that really has none."], "caution": "Some of these results are doubtful; see the notes after them.", "values": {"refractive_index_at_long_wavelengths": 2.48, "electronic_permittivity": 6.15, "refractive_index_at_589_nm": 2.9, "refractive_index_at_589_nm_by_polarisation": {"across c": 2.9, "along c": 2.92}, "birefringence_at_long_wavelengths": 0.069, "birefringence_at_589_nm": 0.055, "abbe_number": null, "onset_of_direct_absorption_at_1_per_μm_eV": 2.14, "onset_above_band_gap_eV": 0.14, "onset_of_direct_absorption_at_10_per_μm_eV": 2.42, "direct_absorption_at_589_nm_per_μm": 0.4, "efficiency_of_an_ideal_solar_cell_0.5_μm_thick_by_direct_absorption_percent": 18.5}, "structure": {"cell": {"a": 5.132, "c": 9.295}, "sites": [["Pb", "2b", 0, 0, 0], ["Cr", "2c", "1/3", "2/3", 0.25], ["Nb", "2d", "2/3", "1/3", 0.25], ["O", "12i", -0.0007, 0.3523, 0.6346]], "relaxed_in": "r²SCAN+U (U = 1 eV on Cr)", "starting_structure": "a calculated one from the Alexandria database"}, "ground_state": {"method": "r²SCAN+U", "program": "dft", "energy_above_hull_meV_per_atom": 103, "magnetic_order": "antiferromagnetic"}, "notes_on_the_results": {"notes": ["Every transition is moved up by 1.02 eV, which makes the least direct gap 2.10 eV, as in HSE06. The band gap in HSE06 is 1.99 eV, and without phonons nothing is absorbed between the two.", "The transition across r²SCAN+U's least direct gap is weak: its Kane energy 2|p|²/m is 0.03 eV, as a mean over polarisations (0.03 across c and 0.02 along c). The first transition at that point whose mean Kane energy is 1 eV or more lies 2.81 eV higher.", "The polarisations' onsets lie close together: their spread, from where one reaches 1 per μm to where all do, is 0.06 eV.", "Up to 9 eV, the mean ε₂, smoothed by 0.1 eV, has peaks of 5.9 at 2.8 eV and 8.1 at 5.9 eV.", "Light of 589 nm lies above the direct gap, so the index there is the real part of a complex one, which we haven't tested and which can change fast with the wavelength. The mean index rises by 0.3335 from 656 to 486 nm, for an Abbe number of 5.7, which doesn't count, since the crystal absorbs at or near those wavelengths.", "Sunlight (AM1.5G) offers 14.7 mA/cm² above the band gap of 1.99 eV, of which a film 500 nm thick on a mirror, with no reflection at its front, absorbs 11.9 by direct transitions. With only the radiative loss of a perfect absorber with that gap, a film's efficiency would be 18.5%.", "The order of its spins splits polarisations that the given structure makes alike, so the spread of the onsets is unsure, and the birefringence may owe something to that order."]}, "run_times": {"this_property": ["HSE06 single point with band energies (36 atoms, 16 k-points, bands at 7 k-points, spin-polarised): 2.8 min on 16 vCPUs (Intel Xeon).", "r²SCAN+U single point with independent-particle optics (36 atoms, 128 k-points, 291 bands, k·p interpolation between the k-points, spin-polarised): 1.8 min on 16 vCPUs (AMD EPYC).", "r²SCAN+U single point with independent-particle optics (36 atoms, 128 k-points, 1 k-point for the optics, 85 empty bands, spin-polarised): 60 s on 16 vCPUs (AMD EPYC).", "Together these used 89 vCPU-minutes."]}}